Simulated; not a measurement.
{"subject": "InP with Cd on 3.7% of the In sites (7.3×10²⁰ cm⁻³)", "series": ["Dopants on 3.7% of the In sites of InP (7.3×10²⁰ cm⁻³)", "Cd on In in InP"], "host": {"name": "InP", "space_group": "F-43m", "conventional_vectors_ang": {"a": [5.886, 0.0, 0.0], "b": [0.0, 5.886, 0.0], "c": [0.0, 0.0, 5.886]}, "about": "Its lattice was relaxed beforehand in our DFT code, with r²SCAN+rVV10.", "conduction_edge_at": "Γ", "valence_edge_at": "Γ"}, "cell": {"about": "One neutral dopant in a periodic cell with the undoped lattice, so the dopants form an ordered array, all of them substitutional, with no pairs, clusters or compensating defects. It doesn't show whether so much can be dissolved, or how much of it would be active in a real sample. In particular, one neutral dopant can't form a negative DX centre by taking another's electron.", "formula": "In26P27Cd", "nearest_dopants_apart_ang": 12.5, "vectors_ang": [[0.0, 8.829, 8.829], [8.829, 0.0, 8.829], [8.829, 8.829, 0.0]]}, "structure": {"method": "r²SCAN in VASP 6.6.1 (our patched build), on a k-mesh of 3×3×3, through Γ, with our own optimiser. PBEsol first relaxed 6 starts with no symmetry in a cell of 64 atoms: the dopant on its site, with its neighbours moved out or in, with a bond broken in either of two ways, and shaken. r²SCAN then relaxed the lowest few there, each with the symmetry that it nearly had, and the best once more with no symmetry and a bond stretched. The lowest, and up to three others that might be lower at this concentration, were then relaxed in this cell. A form with less symmetry is taken only if it's lower by about 0.03 eV. In r²SCAN, a dopant whose valence differs from the replaced atom's began with a moment, and unless one is given lost it, or was lower without it. A hybrid's own relaxation, which wasn't run, might trap a carrier that this leaves free.", "site": "In site, beside 4 P", "point_group": "-43m", "keeps_the_site's_symmetry": true, "dopant's_move_ang": 0.0, "bonds_ang": ["P 2.543", "P 2.543", "P 2.543", "P 2.543"], "the_replaced_atom's_bonds_ang": ["P 2.549", "P 2.549", "P 2.549", "P 2.549"], "atoms_near_the_dopant_ang": ["Cd 0.000 0.000 0.000", "P 1.468 -1.468 -1.468", "P -1.468 1.468 -1.468", "P -1.468 -1.468 1.468", "P 1.468 1.468 1.468", "In -2.931 -2.931 0.019", "In -2.931 0.019 -2.931", "In 0.019 -2.931 -2.931", "In 2.931 2.931 0.019", "In 2.931 0.019 2.931", "In -0.019 -2.931 2.931", "In -0.019 2.931 -2.931", "In 0.019 2.931 2.931", "In -2.931 -0.019 2.931", "In -2.931 2.931 -0.019", "In 2.931 -0.019 -2.931", "In 2.931 -2.931 -0.019"]}, "lattice_strain": {"method": "r²SCAN in VASP 6.6.1 (our patched build): the doped cell's stress, less the undoped cell's and corrected for the plane waves' cutoff and the forces left on its atoms, over the host's stiffness. This is the strain that would free the cell, to first order, averaged over the dopant's orientations. It includes the free carriers' own effect. The bands below are at the undoped lattice, and the gap's further change is the undoped host's under this strain, in r²SCAN.", "known_error": "Against measured lattices, for 17 dopants in Si, Ge, diamond, GaAs, GaSb and two oxides, the median error in the strain over the dopants' density was 0.25 Å³, or 9%, with every sign right, which passed our check. In those oxides, Nb's in SrTiO₃ was 1% too large, and Sn's in In₂O₃ 37% too small. It has no layered host.", "mean_linear_strain_percent": -0.035, "linear_strain_over_the_dopants'_density_ang3": -0.48, "gap's_further_change_eV": 0.006}, "bands": {"method": "Each method is a self-consistent run in VASP 6.6.1 (our patched build) on the structure above, with a Gaussian smearing of 0.08 eV and no spin–orbit coupling. Our own script unfolds its orbitals by projecting them on the host's Bloch states. A doped cell's band edge is where most of the weight of the host's edge state has gone, so the dopant's own states may lie in the gap beyond it. Where the dopant splits degenerate states, an edge or valley is the mean of those that fold onto one k-point of the cell. Changes are from the same cell with no dopant, and an edge's own shift is against the mean potential at the cores of the host's atoms beyond the dopant's neighbours. A share on an atom is that of the weight within all the atoms' spheres. Carriers count as free where over half of their orbital (or 35%, if that gives a whole number of them) lies on the host's few states nearest the edge, or nearly all on its nearest dozen, and the edge itself holds some. Two filled orbitals that share one such state evenly count as one. The plane waves reach 330 eV, with the PAW files Cd_GW, In_d_GW and P_GW. The undoped host's Fermi surface for that many carriers comes from fine k-meshes of its primitive cell, in the same method, at 0 K, and gives the rigid bands' values. The unfolded band's shift and slope at 4 pairs of k-points then give the values with the dopant, and those with the same carriers in a uniform background in its place. Those points lie away from the array's Bragg planes, on HSE06's surface for the nearest of 0.5, 1, 2 or 3 carriers in the cell. An ordered array also slows an orbital just by mixing in the host's states that it folds nearby, as a random alloy wouldn't. So the slope is divided by that which the same mixture of up to 14 of the nearest would have in the rigid bands. The Fermi level and the edges keep the array's repulsion between those states, except among nearly level ones, whose mean is taken. The optical mass is ne²/ε₀ωp², with ωp unscreened, so a measured plasma edge lies lower by about √ε∞. It has no enhancement by phonons. None of these functionals has the carriers' dynamical screening, which narrows a real doped crystal's gap, and only the hybrid has part of their exchange. The absorption edge is the lowest vertical transition that the carriers don't block, whether or not it's allowed, with no excitons or band tails. The band that holds no carriers is taken to shift as its edge does.", "known_error": "The masses missed our check against measured plasma energies: for 10 pairs of host and dopant, HSE06's median error was 32%, and the meta-GGAs' 19 to 34%. In HSE06, Mo in In₂O₃ got no mass, and counts as a miss. P in Ge was within 1%, Sn in In₂O₃ about 10% too light, C in GaAs 45% too heavy, and Nb in SrTiO₃ 65% too light. Two labs' masses for Al in ZnO themselves differ by a factor of 1.8. The rise of the absorption edge, or of the Fermi level over the valence edge, missed our check: for 10 donors in oxides and GaN, HSE06's was always above the measured one, by a median of 0.24 eV, or 82%, and the meta-GGAs' by 0.23 to 0.29 eV. It had the right order in 39 of the 41 pairs of one lab's samples that differ by over 0.05 eV. The gap's narrowing by carriers missed our check: for Si in β-Ga₂O₃ and Zn in GaAs, HSE06 gave only about 12% of that inferred from measurements, and the meta-GGAs about 5%. In our tests on F in ZnO and Al in Si, a cutoff of 620 eV with finer grids moved the meta-GGAs' change of gap, Fermi level and mass by at most 1%. For Al in 54 atoms of Si, a finer k-mesh moved HSE06's by 3%, 1% and under 1%. The array's shape matters. For 147 dopants in two shapes of cell, scaled to one concentration, r²SCAN's change of gap differed by a median of 0.012 eV (28% of it), and for one in ten by over 0.04 eV, or more than its own size. Between two shapes of cell, for 120 donors and acceptors in r²SCAN, the dopant's effect on the Fermi level differed by a median of 0.006 eV (2% of its depth), and for one in ten by over 0.04 eV (9%). Its effect on the mass differed by under 4% of the mass for nine in ten. ", "HSE06, a screened hybrid": {"k_mesh": "2×2×2, through Γ", "spin": "It was run without spin.", "outcome": "Each dopant gives 1 free hole to the host's valence band, or 7.3×10²⁰ cm⁻³.", "undoped_gap_eV": 1.401, "gap_change_eV": -0.059, "conduction_edge": {"shift_eV": 0.064, "weight_kept_percent": 98, "on_the_dopant_percent": 0.7}, "valence_edge": {"shift_eV": 0.123, "weight_kept_percent": 95, "on_the_dopant_percent": 2.8}, "free_holes": {"with_the_dopant": {"fermi_level_below_the_valence_edge_eV": 0.208, "fermi_level_below_the_conduction_edge_eV": 1.55, "absorption_edge's_rise_eV": 0.31, "optical_mass_in_electron_masses": 0.494, "unscreened_plasma_energy_eV": 1.42}, "undoped_in_a_uniform_background": {"gap_change_eV": -0.012, "fermi_level_below_the_valence_edge_eV": 0.211, "absorption_edge's_rise_eV": 0.36, "optical_mass_in_electron_masses": 0.488, "unscreened_plasma_energy_eV": 1.43}, "undoped_with_rigid_bands": {"fermi_level_below_the_valence_edge_eV": 0.204, "absorption_edge's_rise_eV": 0.365, "optical_mass_in_electron_masses": 0.492, "unscreened_plasma_energy_eV": 1.43, "states_at_the_fermi_level_per_eV_cm3": 5.5e+21}}, "band_at_the_fermi_surface": {"slope_over_the_undoped_band's": 1.0, "at_each_pair_of_k_points": [1.0, 1.0, 0.99, 1.0], "with_only_the_seven_nearest_put_down_to_the_array": 0.98, "with_the_array's_own_slowing": 0.95, "weight_kept_percent": 93, "on_the_dopant_percent": 3.1, "mostly_in_its_shell": "p", "on_the_replaced_atom_when_undoped_percent": 1.0}}, "r²SCAN, a meta-GGA": {"k_mesh": "6×6×6, through Γ", "spin": "It was run without spin.", "outcome": "Each dopant gives 1 free hole to the host's valence band, or 7.3×10²⁰ cm⁻³.", "gap_change_eV": -0.035, "conduction_edge": {"shift_eV": 0.062, "weight_kept_percent": 98, "on_the_dopant_percent": 0.6}, "valence_edge": {"shift_eV": 0.098, "weight_kept_percent": 94, "on_the_dopant_percent": 3.1}, "free_holes": {"with_the_dopant": {"fermi_level_below_the_valence_edge_eV": 0.192, "fermi_level_below_the_conduction_edge_eV": 1.233, "absorption_edge's_rise_eV": 0.314, "optical_mass_in_electron_masses": 0.518, "unscreened_plasma_energy_eV": 1.39}, "undoped_in_a_uniform_background": {"gap_change_eV": 0.014, "fermi_level_below_the_valence_edge_eV": 0.195, "absorption_edge's_rise_eV": 0.367, "optical_mass_in_electron_masses": 0.511, "unscreened_plasma_energy_eV": 1.4}, "undoped_with_rigid_bands": {"fermi_level_below_the_valence_edge_eV": 0.196, "absorption_edge's_rise_eV": 0.354, "optical_mass_in_electron_masses": 0.508, "unscreened_plasma_energy_eV": 1.4, "states_at_the_fermi_level_per_eV_cm3": 5.7e+21}, "rigid_bands'_change_with_spin_orbit_coupling": {"fermi_level's_depth_eV": 0.027, "optical_mass_percent": 8}}, "band_at_the_fermi_surface": {"slope_over_the_undoped_band's": 0.98, "at_each_pair_of_k_points": [0.98, 0.98, 0.98, 0.98], "with_only_the_seven_nearest_put_down_to_the_array": 0.97, "with_the_array's_own_slowing": 0.93, "weight_kept_percent": 92, "on_the_dopant_percent": 3.4, "mostly_in_its_shell": "d", "on_the_replaced_atom_when_undoped_percent": 1.0}}, "TASK, a meta-GGA made for band gaps": {"k_mesh": "6×6×6, through Γ", "spin": "It was run without spin.", "outcome": "Each dopant gives 1 free hole to the host's valence band, or 7.3×10²⁰ cm⁻³.", "gap_change_eV": -0.044, "conduction_edge": {"shift_eV": 0.062, "weight_kept_percent": 97, "on_the_dopant_percent": 0.5}, "valence_edge": {"shift_eV": 0.106, "weight_kept_percent": 94, "on_the_dopant_percent": 3.2}, "free_holes": {"with_the_dopant": {"fermi_level_below_the_valence_edge_eV": 0.2, "fermi_level_below_the_conduction_edge_eV": 1.97, "absorption_edge's_rise_eV": 0.302, "optical_mass_in_electron_masses": 0.504, "unscreened_plasma_energy_eV": 1.41}, "undoped_in_a_uniform_background": {"gap_change_eV": 0.017, "fermi_level_below_the_valence_edge_eV": 0.204, "absorption_edge's_rise_eV": 0.368, "optical_mass_in_electron_masses": 0.495, "unscreened_plasma_energy_eV": 1.42}, "undoped_with_rigid_bands": {"fermi_level_below_the_valence_edge_eV": 0.205, "absorption_edge's_rise_eV": 0.351, "optical_mass_in_electron_masses": 0.492, "unscreened_plasma_energy_eV": 1.43, "states_at_the_fermi_level_per_eV_cm3": 5.5e+21}}, "band_at_the_fermi_surface": {"slope_over_the_undoped_band's": 0.98, "at_each_pair_of_k_points": [0.98, 0.98, 0.98, 0.98], "with_only_the_seven_nearest_put_down_to_the_array": 0.96, "with_the_array's_own_slowing": 0.92, "weight_kept_percent": 92, "on_the_dopant_percent": 3.6, "mostly_in_its_shell": "d", "on_the_replaced_atom_when_undoped_percent": 0.9}}, "LAK, a meta-GGA made for gaps and bonding": {"k_mesh": "6×6×6, through Γ", "spin": "It was run without spin.", "outcome": "Each dopant gives 1 free hole to the host's valence band, or 7.3×10²⁰ cm⁻³.", "gap_change_eV": -0.044, "conduction_edge": {"shift_eV": 0.06, "weight_kept_percent": 98, "on_the_dopant_percent": 0.6}, "valence_edge": {"shift_eV": 0.104, "weight_kept_percent": 93, "on_the_dopant_percent": 3.4}, "free_holes": {"with_the_dopant": {"fermi_level_below_the_valence_edge_eV": 0.18, "fermi_level_below_the_conduction_edge_eV": 1.735, "absorption_edge's_rise_eV": 0.278, "optical_mass_in_electron_masses": 0.56, "unscreened_plasma_energy_eV": 1.34}, "undoped_in_a_uniform_background": {"gap_change_eV": 0.011, "fermi_level_below_the_valence_edge_eV": 0.184, "absorption_edge's_rise_eV": 0.337, "optical_mass_in_electron_masses": 0.549, "unscreened_plasma_energy_eV": 1.35}, "undoped_with_rigid_bands": {"fermi_level_below_the_valence_edge_eV": 0.185, "absorption_edge's_rise_eV": 0.327, "optical_mass_in_electron_masses": 0.546, "unscreened_plasma_energy_eV": 1.35, "states_at_the_fermi_level_per_eV_cm3": 6e+21}}, "band_at_the_fermi_surface": {"slope_over_the_undoped_band's": 0.98, "at_each_pair_of_k_points": [0.97, 0.98, 0.97, 0.98], "with_only_the_seven_nearest_put_down_to_the_array": 0.96, "with_the_array's_own_slowing": 0.91, "weight_kept_percent": 90, "on_the_dopant_percent": 3.8, "mostly_in_its_shell": "d", "on_the_replaced_atom_when_undoped_percent": 1.0}}, "agreement": "The methods agree on the number of free carriers. At the undoped lattice the gap narrows in HSE06, r²SCAN, TASK and LAK. Against the rigid bands', the optical mass changes by no more than 8% in HSE06, r²SCAN, TASK and LAK."}, "run_times": ["PBEsol relaxation of a doped cell in VASP, 6 runs (64 atoms): 189 to 457 s each on 8 vCPUs (AMD EPYC, Intel Xeon).", "r²SCAN relaxation of a doped cell in VASP, 2 runs (64 atoms): 679 to 2,393 s each on 32 vCPUs (AMD EPYC).", "r²SCAN relaxation of a doped cell in VASP (54 atoms): 531 s on 16 vCPUs (AMD EPYC).", "r²SCAN bands of the doped cell in VASP (54 atoms): 1,010 s on 32 vCPUs (AMD EPYC).", "r²SCAN stress of the doped cell in VASP (54 atoms): 1,733 s on 32 vCPUs (AMD EPYC).", "r²SCAN stress of the undoped cell in VASP (54 atoms): 1,468 s on 32 vCPUs (Intel Xeon).", "r²SCAN bands of the undoped cell in VASP (54 atoms): 1,049 s on 32 vCPUs (AMD EPYC).", "r²SCAN bands of the undoped cell with carriers in a uniform background in VASP (54 atoms): 1,362 s on 32 vCPUs (AMD EPYC).", "TASK bands of the doped cell in VASP (54 atoms): 1,071 s on 32 vCPUs (AMD EPYC).", "TASK bands of the undoped cell in VASP (54 atoms): 1,251 s on 32 vCPUs (AMD EPYC).", "TASK bands of the undoped cell with carriers in a uniform background in VASP (54 atoms): 1,278 s on 32 vCPUs (AMD EPYC).", "LAK bands of the doped cell in VASP (54 atoms): 1,329 s on 32 vCPUs (AMD EPYC).", "LAK bands of the undoped cell in VASP (54 atoms): 1,660 s on 32 vCPUs (AMD EPYC).", "LAK bands of the undoped cell with carriers in a uniform background in VASP (54 atoms): 1,590 s on 32 vCPUs (AMD EPYC).", "HSE06 bands of the doped cell in VASP (54 atoms): 6,403 s on 32 vCPUs (AMD EPYC).", "HSE06 bands of the undoped cell in VASP (54 atoms): 7,184 s on 32 vCPUs (AMD EPYC).", "HSE06 bands of the undoped cell with carriers in a uniform background in VASP (54 atoms): 5,454 s on 32 vCPUs (AMD EPYC)."]}